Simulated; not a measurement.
{"formula": "KCr(SO4)2", "space_group": "P-3", "property": "magnetic ordering temperature, exchange couplings and magnons", "method": {"name": "r²SCAN+U (U = 1 eV on Cr) fit to collinear orders' energies, with a classical Monte Carlo", "program": "The DFT code and UppASD 6.0.2", "known_error": "On oxides and fluorides with a U it was mostly too low, and came within a quarter of the measured ordering temperature for 7 of 9 in our first test but only 1 of 11 in a second, where it gave 0.1 to 2 times the measured one, and it was far too high for a ferromagnetic iodide."}, "notes": ["These values belong to the calculated collinear order, which may well not be the real one, and another order would have others.", "The couplings are from the energies of collinear orders, with the relaxed crystal held. 6 runs were made, in cells of up to 24 atoms. The k-meshes have 32 to 45 points.", "They are fitted to E = −Σ J e·e over pairs of unit vectors, so a positive J favours parallel spins. There are 3 couplings, out to 9.3 Å, which take in those of longer bonds. The fit has no separate term for one bond within that reach. They have as many terms as there are energies, so nothing tests the fit.", "The Curie–Weiss temperature is much rougher than an ordering temperature, and can have the wrong sign where couplings compete.", "A coupling's neighbours are the number of such pairs that an atom of its first site has, on average.", "With the same couplings, quantum spins S would have mean-field and Curie–Weiss temperatures (S + 1)/S times as large as these classical ones.", "With a U the couplings and magnons may still be too strong. Classical spins order too low, which can hide that in the temperature.", "The remaining notes are on the crystal's structure and ground state.", "In our tests on oxides, the gap in r²SCAN with a U missed measured ones by 0.5 eV on average, and was about as often too wide as too narrow.", "r²SCAN+U can choose the wrong magnetic order, or give one to a crystal that really has none."], "caution": "Some of these results are doubtful; see the notes after them.", "structure": {"cell": {"a": 4.769, "c": 8.029}, "sites": [["K", "1a", 0, 0, 0], ["Cr", "1b", 0, 0, 0.5], ["S", "2d", "1/3", "2/3", 0.2898], ["O", "2d", "1/3", "2/3", 0.1093], ["O", "6g", 0.0594, 0.3561, 0.352]], "relaxed_in": "r²SCAN+U (U = 1 eV on Cr)", "starting_structure": "a calculated one from the Open Quantum Materials Database"}, "values": {"curie_temperature_K": 4.1, "mean_field_temperature_K": 8.7, "curie_weiss_temperature_K": 8.7, "model_keeps_the_order": true, "magnon_bandwidth_meV": 2.2, "spin_wave_stiffness_meV_Å2": 1.5, "exchange_stiffness_pJ_per_m": 0.01, "mean_spins_with_what_they_induce_μB": {"Cr": 3.0}, "chief_couplings": [{"pair": "Cr–Cr", "distance_Å": 4.77, "neighbours": 6, "J_meV": 0.37}, {"pair": "Cr–Cr", "distance_Å": 8.03, "neighbours": 2, "J_meV": 0.0}, {"pair": "Cr–Cr", "distance_Å": 9.34, "neighbours": 6, "J_meV": 0.0}]}, "ground_state": {"method": "r²SCAN+U", "program": "dft", "energy_above_hull_meV_per_atom": 0, "magnetic_order": "ferromagnetic", "kind_of_order_is_decided_in_this_method": false}, "notes_on_the_results": {"notes": ["All of one atom's couplings add up to: Cr +2.24 meV.", "In the model this order is stable against every small turn, so no spiral, canting or other order lies lower.", "In one direction its order has next to no stiffness, since its layers or chains are hardly coupled or since couplings cancel, and a lone layer or chain of such spins never quite orders. So the Monte Carlo's figure is only an estimate: the temperature at which the order spreads across the finite sample that was simulated, or across one of its layers. Whether and where the real crystal orders would depend on its anisotropy and on quantum fluctuations, which are left out.", "The magnons are from linear spin-wave theory without anisotropy. Their stiffness is the geometric mean of three principal values that run from 0.04 to 8.5 meV Å².", "The remaining notes are on the crystal's structure and ground state.", "The magnetic order is undecided, since the lowest states are too close to rank with confidence."]}, "run_times": {"this_property": ["r²SCAN+U single point, 4 runs (24 atoms, spin-polarised): from 9 s (32 k-points) to 15 s (45 k-points) on 16 vCPUs (AMD EPYC), summing to 45 s.", "r²SCAN+U single point, 2 runs (24 atoms, 36 k-points, spin-polarised): 18 to 21 s each on 4 vCPUs (AMD EPYC).", "UppASD, classical Heisenberg Monte Carlo temperature scan with the model's ground state and spin waves (1 spin and 7 couplings per cell, supercells of some thousands of spins): 32 s on 16 vCPUs (AMD EPYC).", "Together these used 23 vCPU-minutes."]}}